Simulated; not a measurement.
{"formula": "Ba4FeRuO8", "space_group": "Cmmm", "property": "relaxed structure and formation energy", "method": {"name": "r²SCAN+U (U = 2.5 eV on Fe)", "program": "dft", "known_error": "On oxides and halides with a U in our tests, it missed measured formation enthalpies by 0.03 eV per atom and volumes by 1% on average. Its competing phases and elements may have used any of our builds. Put on one zero, their energies agreed within 0.13 meV per atom in nine of ten, but about one magnetic run in fifty ended in another state."}, "notes": ["A learned potential took the relaxation's first steps, and DFT finished it. No distortion of lower symmetry was looked for, except any that an order of spins or orbitals brings, so the crystal may be unstable against one.", "The hull is built from a list of measured and predicted phases of these elements, in the same method. Most of those were relaxed by a learned potential and then loosely by DFT, which in a few left the potential's cell as it was.", "The energies of the metals with a U, and of O₂, F₂ and Cl₂, each have a shift that is fitted to measured formation enthalpies.", "A label such as Ba1 counts that element's sites, in the structure's order.", "The formation energy is relative to bcc Ba, Fe's fitted energy, hcp Ru and O₂'s fitted energy.", "Our list of phases has no other structure of this formula, so none was compared.", "Its gap is called direct or indirect in the zone of the magnetic cell, which is twice as large as the crystal's primitive cell and folds its bands.", "The calculation leaves out spin–orbit coupling, which is strong on Ru, and can change or remove the moments, and with them the order and any gap.", "r²SCAN+U can choose the wrong magnetic order, or give one to a crystal that really has none."], "caution": "Some of these results are doubtful; see the notes after them.", "values": {"formation_energy_eV_per_atom": -2.485, "energy_above_hull_meV_per_atom": 0, "band_gap_eV": 1.28, "gap_is_direct": false, "least_direct_gap_eV": 1.29, "density_g_per_cm3": 6.4, "volume_Å3_per_atom": 15.46, "magnetic_order": "antiferromagnetic", "kind_of_order_is_decided_in_this_method": true, "net_moment_μB_per_formula_unit": 0.0, "dimensions_of_bonding": 3, "is_polar": false, "nearest_neighbours_Å": {"Ru–O": 1.96, "Fe–O": 2.0, "Ba–O": 2.7}, "neighbours": {"Ba1 and Ba2": "9 O at 2.70 to 2.86 Å", "Fe": "6 O (2 at 2.00 and 4 at 2.08 Å) [FeO₆ octahedron]", "Ru": "6 O (4 at 1.96 and 2 at 1.99 Å) [RuO₆ octahedron]", "O1": "1 Fe at 2.00 Å and 5 Ba (1 at 2.70 and 4 at 2.86 Å)", "O2": "1 Ru at 1.99 Å and 5 Ba (1 at 2.73 and 4 at 2.86 Å)", "O3": "1 Ru at 1.96 Å, 1 Fe at 2.08 Å (Ru–O–Fe 180°) and 4 Ba (2 at 2.77 and 2 at 2.79 Å)"}, "shortest_distances_of_other_pairs_Å": {"Ba–Ru": 3.43, "Ba–Fe": 3.43, "Ba–Ba": 3.8}, "lowest_mixture_of_other_formulas": [{"formula": "Ba5Ru2O10", "space_group": "C222_1", "share_of_atoms": 0.607, "formation_energy_eV_per_atom": -2.444, "structure_is_by_analogy": true}, {"formula": "Ba3Fe2O6", "space_group": "I4/mmm", "share_of_atoms": 0.393, "formation_energy_eV_per_atom": -2.464, "structure_is_by_analogy": true}], "energy_above_that_mixture_meV_per_atom": -33}, "structure": {"cell": {"a": 5.717, "b": 13.232, "c": 5.722}, "sites": [["Ba", "4i", 0, 0.3552, 0], ["Ba", "4j", 0, 0.1434, 0.5], ["Fe", "2a", 0, 0, 0], ["Ru", "2c", 0.5, 0, 0.5], ["O", "4i", 0, 0.1508, 0], ["O", "4j", 0, 0.3494, 0.5], ["O", "8o", 0.2566, 0, 0.258]], "relaxed_in": "r²SCAN+U (U = 2.5 eV on Fe)", "before_relaxation": {"source": "a guess, made by putting other elements into another crystal's structure, and relaxing or resizing it with learned potentials", "space_group": "Cmmm", "cell": {"a": 5.722, "b": 13.184, "c": 5.726}, "sites": [["Ba", "4i", 0, 0.3553, 0], ["Ba", "4j", 0, 0.143, 0.5], ["Fe", "2a", 0, 0, 0], ["Ru", "2c", 0.5, 0, 0.5], ["O", "4i", 0, 0.1511, 0], ["O", "4j", 0, 0.3494, 0.5], ["O", "8o", 0.2565, 0, 0.2575]]}}, "notes_on_the_results": {"notes": ["Through its 9 O, Ba1 shares faces with 5 Ba, 2 Fe and 2 Ru, edges with 4 Ba, and corners with 8 Ba and 1 Fe. Through its 9 O, Ba2 shares faces with 5 Ba, 2 Fe and 2 Ru, edges with 4 Ba, and corners with 8 Ba and 1 Ru. Through its 6 O, Fe shares faces with 8 Ba, and corners with 2 Ba and 4 Ru. Through its 6 O, Ru shares faces with 8 Ba, and corners with 2 Ba and 4 Fe.", "The Ba₅Ru₂O₁₀ in the mixture lies 10 meV per atom below a measured form, which is in space group P6_3/mmc (COD 4030644).", "The relaxed crystal is itself among the listed phases, one built by analogy with a form of Sr₄FeRuO₈.", "In its magnetic order, a distortion shifts atoms by up to 0.03 Å, which is averaged out in the structure that is given. Before that averaging, Fe has 6 O (2 at 2.00, 2 at 2.06 and 2 at 2.11 Å).", "Occupations of the d shells' natural orbitals, out of 1 for each spin, with U = 2.5 eV on Fe: Fe, majority 1.00 × 3, 0.98 × 2 and minority 0.29, 0.19, 0.13 × 2, 0.10.", "The crystal has moments on Ru, which has no U, and in our tests on such compounds the gap in r²SCAN+U was typically a third of HSE06's."]}, "run_times": {"relaxation_and_ground_state": ["The learned potential PET-OMat, first guess at the structure, which DFT may not use (14 atoms): 12 s on 4 vCPUs (AMD EPYC).", "r²SCAN+U single point, 11 runs (14 atoms): from 7 s (75 k-points, light settings) to 18 s (72 k-points, spin-polarised, light settings) on 4 vCPUs (AMD EPYC), summing to 2.5 min.", "r²SCAN+U single point, 11 runs (spin-polarised): from 11 s (28 atoms, 36 k-points, light settings) to 45 s (28 atoms, 120 k-points) on 16 vCPUs (AMD EPYC), summing to 3.4 min.", "r²SCAN+U search for the lowest filling of the orbitals (14 atoms, 3×3×3 k-mesh, spin-polarised, light settings): 21 s on 4 vCPUs (AMD EPYC).", "r²SCAN+U relaxation, 2 runs (spin-polarised): 18 s (14 atoms, 96 k-points, 5 steps) and 25 s (28 atoms, 24 k-points, 7 steps) on 16 vCPUs (AMD EPYC).", "r²SCAN+U single point with band energies, 2 runs (28 atoms, 120 k-points, spin-polarised): 70 s (bands at 43 k-points) and 1.7 min (bands at 65 k-points) on 16 vCPUs (AMD EPYC).", "Together these used 2.1 vCPU-hours."]}}